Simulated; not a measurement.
{"property": "core-level binding energies and their shifts (XPS)", "surface": "hydroxylated monoclinic HfO₂(-111), with 2.3 terminal OH and 2.3 bridging OH per nm²", "species": "Hthd (2,2,6,6-tetramethyl-3,5-heptanedione (enol)), adsorbed whole. 2 of its O are each bonded to 1 Hf of the surface. It donates 1 hydrogen bond.", "structure_from": "r²SCAN+rVV10 in our DFT code relaxed it, after a search with a learned potential. It's the lowest structure found in which the adsorbate stays whole, but the search also met a lower product of a reaction. In that functional it lies at -1.75 eV from the clean slab and the free adsorbate.", "series": ["Core levels after adsorption of the β-diketones on hydroxylated monoclinic HfO₂(-111), with 2.3 terminal OH and 2.3 bridging OH per nm², changing the end groups", "Core levels after adsorption of Hthd on hydroxylated crystalline oxides, changing the oxide", "Core levels after adsorption of Hthd on the metals, nitrides and oxides that meet in selective deposition, changing the surface"], "slab": "The slab was cut from the bulk crystal, with 3 trilayers, of which the lowest is held. Water was split on it, at places that were sought with the learned potential PET-MAD and ranked in r²SCAN+rVV10. Its back has the same ending, which is held too. Its pattern was then repeated in a wider cell. Here its cell has 36 H, 106 O, 48 Hf and 11 C in all, on 1.75 nm², which makes 0.57 of the added species per nm². A terminal OH can lean over to bridge two Hf at almost no change of energy, so an adsorbate can move it. On the like face of ZrO₂ every OH is bridging.", "definition": "A binding energy is the energy that takes one electron out of that atom's core shell, with the other electrons relaxed and the nuclei held, as in the main line of an X-ray photoelectron spectrum (XPS). It counts from the clean face's vacuum level, with the substrate's own lines held where they are on the clean face, as spectra are aligned in practice. A measured spectrum counts from the sample's Fermi level, and so lies several eV lower, so it's the distances between the lines here, the substrate's included, that compare with one. A shift is this line less the other, so that a positive one is a higher binding energy. Its initial-state part is the change in the depth of the shell's Kohn–Sham level without a hole, and its final-state part is the rest, which is negative where the hole is better screened. Satellites, multiplets and vibrations are left out.", "method": "Plane-wave PAW DFT in VASP 6.6.1, in r²SCAN, HSE06 and PBEsol, all on that one structure, with a cutoff of 450 eV, real-space projectors, Gaussian smearing of 0.05 eV, the Γ point, and the Coulomb kernel cut off across the vacuum. The PAW files are H, O, Hf_sv_GW and C. Each energy is the difference of two self-consistent total energies, with and without the hole (ΔSCF). The hole is spherical and has no spin, and the rest of the core is frozen. The runs have no spin. The electron leaves the slab. Our own classical correction turns the thin slab, with a hole in every cell, into a thick solid with one hole. It treats the hole as a charge in a layered dielectric (after Komsa and Pasquarello, Phys. Rev. Lett. 110, 095505, 2013), whose permittivity is the slab's own answer to a field in r²SCAN. With a hole the bands' fillings are held, with few or no empty bands, so VASP's warnings of too few bands and of their order are expected. The energy is minimised until a step gains under 3 meV, or for at most 16 steps (twice, if those still gain over 30), in PBEsol from the ground state's orbitals, and then in each other functional from the last one's. That aims at the state which grows out of the ground state, though where the hole pulls an empty level down, electrons can drift into it. Charges are Bader's, from critic2, and count the hole's own. They're only a rough guide to a shift, since a hole makes its atom's basin swell, and the border between two atoms of one element moves easily. So a species' gain of Bader electrons overstates what the hole draws from the slab, most of all where its atom is bonded to the surface. A bond here is a distance within about 0.4 Å of the sum of two covalent radii.", "scale": "The calculation gives only differences, so each functional is made to match one measured line of each element, which no shift depends on: O 1s at 539.9 eV in H2O gas (as given by Ozaki et al., 2016); C 1s at 290.84 eV in CH4 gas (as given by Wang and Chong, 2025); Hf 4f7/2 at 14.2 eV from the Fermi level in hafnium (as given by the X-Ray Data Booklet), with HSE06 made to match r²SCAN on HfCl4 gas instead. ", "known_errors": "Our lab check was on OH, water and small molecules on oxides, half of them on TiO₂. r²SCAN missed 14 measured shifts between two lines of one element in one sample by 0.30 eV on average, or 11% of their mean size (HSE06 by 0.31 eV and PBEsol by 0.29 eV), and by 1.1 at most, and had the right sign in 14 of the 14 of 0.2 eV or more. It missed 4 distances between lines of unlike elements by 0.34 eV on average, or 0.16% (HSE06 by 0.26 eV and PBEsol by 0.53 eV), and by 0.5 at most. That met our own marks. It had no case like this one, with such a species on this sort of substrate, so these values' errors may be larger. A transition metal's own line in a compound is less sure: r²SCAN missed 6 measured shifts of Ti, Cr, Fe and Co between gases by 0.45 eV on average, or 18% (HSE06 by 0.30 eV). The scale of Hf is set in a metallic crystal, and carries over to other materials less well. On such scales r²SCAN's binding energies of gases were off from measurements by -0.1 to +0.1 eV for Sn, -1.2 to -0.3 eV for Ti, -1.1 to -0.3 eV for Cr, +0.3 to +0.4 eV for Fe and +0.2 to +0.9 eV for Co (at most 0.3%), and no other element was tested. A distance between such a line and another element's has that error too, and shifts between like compounds should be surer. On the molecules by which we chose the PAW files, r²SCAN's shifts differed on average from those of all-electron PySCF, whose whole core relaxes, by 0.03 eV for O (2%; 8 molecules; 0.05 eV in the final-state part alone), 0.05 eV for C (1%; 10 molecules; 0.03 eV in the final-state part alone) and 0.04 eV for Hf (2%; 3 molecules; 0.25 eV in the final-state part alone). In tests on a few insulators and semiconductors, a line moved by 0.03 eV on average and 0.16 at most with the holes twice as far apart, at the same coverage (21 holes, in PBEsol); by 0.03 eV on average and 0.10 at most with a thicker slab (9 holes, in PBEsol); by 0.01 eV on average and 0.08 at most with a finer k-mesh (15 holes, in PBEsol); by 0.03 eV on average and 0.13 at most with a cutoff of 600 eV and exact projectors (9 holes, in r²SCAN). Between our thin slabs of one compound, the distance of the substrate's own lines from each other varies by up to about 0.4 eV (0.7 in SrTiO₃). No shift of a surface species from a free molecule was checked against measurements, and such a one also has the error of the face's vacuum level. The lines are for this coverage, and include the field of the species in the other cells. In three PBEsol tests outside metals, a quarter of the coverage moved a line by 0.14 to 0.37 eV, or 14 to 27% of the species' change to the vacuum level. A line also depends on its structure: bonds 0.02 Å shorter moved one molecule's Hf 4f by 0.22 eV.", "substrate": {"about": "Its own lines are of a hole on one atom near the clean slab's middle, which is only 5 Å under its outermost atoms, moved by their initial-state shifts to the mean of that element's atoms there.", "binding_energy_eV": {"Hf 4f7/2": {"r²SCAN": 21.33, "HSE06": 21.31, "PBEsol": 20.97}, "O 1s": {"r²SCAN": 535.2, "HSE06": 535.2, "PBEsol": 535.35}}, "standard_deviation_of_those_atoms'_levels_in_r²SCAN_eV": {"Hf": 0.05, "O": 0.21}, "electronic_permittivity_in_the_slab's_middle_in_r²SCAN": 4.5, "change_of_the_vacuum_level_from_the_clean_face's_in_r²SCAN_eV": -0.85}, "lines": [{"line": "O 1s", "atom": "O1", "which_is": "O in Hthd, bonded to H and C, and to Hf of the surface", "atoms_like_it_with_itself": 1, "bond_lengths_ang": {"H": [1.0], "C": [1.33], "surface Hf": [2.63]}, "hydrogen_bonds": ["donated to O, 1.89 Å from the H", "donated to O, 1.73 Å from the H"], "height_over_the_clean_face's_outermost_heavy_atom_ang": 0.7, "binding_energy_eV": {"r²SCAN": 538.94, "HSE06": 538.91, "PBEsol": 538.86}, "shifts": [{"from": "the substrate's own line", "eV": {"r²SCAN": 3.73, "HSE06": 3.72, "PBEsol": 3.51}, "initial-state_part_in_r²SCAN_eV": 2.64, "final-state_part_in_r²SCAN_eV": 1.09}, {"from": "free Hthd's O bonded to H and C", "eV": {"r²SCAN": 0.63, "HSE06": 0.63, "PBEsol": 0.52}, "initial-state_part_in_r²SCAN_eV": 1.77, "final-state_part_in_r²SCAN_eV": -1.14}], "in_r²SCAN": {"bader_charge_without_and_with_the_hole_e": [-1.27, -0.79], "species'_gain_of_bader_electrons_with_the_hole": 0.13, "correction_for_the_hole's_images_already_included_eV": 2.21}}, {"line": "C 1s", "atom": "C2", "which_is": "C in Hthd, bonded to O and 2 C", "atoms_like_it_with_itself": 2, "bond_lengths_ang": {"O": [1.33], "C": [1.37, 1.51]}, "height_over_the_clean_face's_outermost_heavy_atom_ang": 1.9, "doubt": "Its energy was slow to settle, probably as electrons drifted into a level that the hole pulls down. So every functional's value may include some or all of that transfer, and a measured line may be split, or lie higher. ", "binding_energy_eV": {"r²SCAN": 292.46, "HSE06": 292.66, "PBEsol": 292.39}, "shifts": [{"from": "free Hthd's C bonded to O and 2 C (the mean of 2 such atoms, at 292.26 eV in r²SCAN, which lie from 292.21 to 292.31)", "eV": {"r²SCAN": 0.2, "HSE06": 0.21, "PBEsol": 0.13}, "initial-state_part_in_r²SCAN_eV": 1.4, "final-state_part_in_r²SCAN_eV": -1.2}], "in_r²SCAN": {"bader_charge_without_and_with_the_hole_e": [0.49, -0.47], "species'_gain_of_bader_electrons_with_the_hole": 0.15, "range_of_the_like_atoms'_initial-state_shifts_from_this_one_eV": [0.0, 0.06], "correction_for_the_hole's_images_already_included_eV": 2.29}}, {"line": "O 1s", "atom": "O3", "which_is": "O in Hthd, bonded to C, and to Hf of the surface", "atoms_like_it_with_itself": 1, "bond_lengths_ang": {"C": [1.27], "surface Hf": [2.31]}, "hydrogen_bonds": ["accepted from O, 1.73 Å from the H"], "height_over_the_clean_face's_outermost_heavy_atom_ang": 0.7, "binding_energy_eV": {"r²SCAN": 537.35, "HSE06": 537.32, "PBEsol": 537.39}, "shifts": [{"from": "the substrate's own line", "eV": {"r²SCAN": 2.14, "HSE06": 2.13, "PBEsol": 2.04}, "initial-state_part_in_r²SCAN_eV": 1.5, "final-state_part_in_r²SCAN_eV": 0.64}, {"from": "free Hthd's O bonded to C", "eV": {"r²SCAN": 0.39, "HSE06": 0.39, "PBEsol": 0.31}, "initial-state_part_in_r²SCAN_eV": 1.54, "final-state_part_in_r²SCAN_eV": -1.15}], "in_r²SCAN": {"bader_charge_without_and_with_the_hole_e": [-1.24, -0.75], "species'_gain_of_bader_electrons_with_the_hole": 0.14, "correction_for_the_hole's_images_already_included_eV": 2.22}}, {"line": "C 1s", "atom": "C4", "which_is": "C in Hthd, bonded to 3 H and C", "atoms_like_it_with_itself": 6, "bond_lengths_ang": {"H": [1.09, 1.09, 1.09], "C": [1.54]}, "height_over_the_clean_face's_outermost_heavy_atom_ang": 2.1, "binding_energy_eV": {"r²SCAN": 290.12, "HSE06": 290.16, "PBEsol": 290.08}, "shifts": [{"from": "free Hthd's C bonded to 3 H and C (the mean of 6 such atoms, at 290.37 eV in r²SCAN, which lie from 290.15 to 290.46)", "eV": {"r²SCAN": -0.25, "HSE06": -0.24, "PBEsol": -0.31}, "initial-state_part_in_r²SCAN_eV": 0.69, "final-state_part_in_r²SCAN_eV": -0.94}], "in_r²SCAN": {"bader_charge_without_and_with_the_hole_e": [0.02, -1.09], "species'_gain_of_bader_electrons_with_the_hole": 0.08, "range_of_the_like_atoms'_initial-state_shifts_from_this_one_eV": [-0.16, 0.26], "correction_for_the_hole's_images_already_included_eV": 2.33}}, {"line": "C 1s", "atom": "C5", "which_is": "C in Hthd, bonded to 4 C", "atoms_like_it_with_itself": 2, "bond_lengths_ang": {"C": [1.52, 1.52, 1.54, 1.54]}, "height_over_the_clean_face's_outermost_heavy_atom_ang": 2.6, "binding_energy_eV": {"r²SCAN": 290.84, "HSE06": 290.96, "PBEsol": 290.91}, "shifts": [{"from": "free Hthd's C bonded to 4 C (the one at 290.72 eV in r²SCAN, 1.53, 1.53, 1.54 and 1.54 Å from its heavy neighbours)", "eV": {"r²SCAN": 0.12, "HSE06": 0.13, "PBEsol": 0.06}, "initial-state_part_in_r²SCAN_eV": 0.98, "final-state_part_in_r²SCAN_eV": -0.86}], "in_r²SCAN": {"bader_charge_without_and_with_the_hole_e": [0.07, -1.0], "species'_gain_of_bader_electrons_with_the_hole": 0.09, "range_of_the_like_atoms'_initial-state_shifts_from_this_one_eV": [0.0, 0.12], "correction_for_the_hole's_images_already_included_eV": 2.38}}, {"line": "C 1s", "atom": "C6", "which_is": "C in Hthd, bonded to H and 2 C", "atoms_like_it_with_itself": 1, "bond_lengths_ang": {"H": [1.08], "C": [1.37, 1.42]}, "height_over_the_clean_face's_outermost_heavy_atom_ang": 2.5, "binding_energy_eV": {"r²SCAN": 289.94, "HSE06": 289.97, "PBEsol": 289.98}, "shifts": [{"from": "free Hthd's C bonded to H and 2 C", "eV": {"r²SCAN": 0.22, "HSE06": 0.24, "PBEsol": 0.15}, "initial-state_part_in_r²SCAN_eV": 1.18, "final-state_part_in_r²SCAN_eV": -0.96}], "in_r²SCAN": {"bader_charge_without_and_with_the_hole_e": [0.16, -1.25], "species'_gain_of_bader_electrons_with_the_hole": 0.12, "correction_for_the_hole's_images_already_included_eV": 2.32}}, {"line": "Hf 4f7/2", "atom": "Hf7", "which_is": "surface Hf bonded to 6 O, and to O of the species", "atoms_like_it_with_itself": 2, "bond_lengths_ang": {"O": [1.99, 2.11, 2.11, 2.14, 2.16, 2.25], "species O": [2.63]}, "height_over_the_clean_face's_outermost_heavy_atom_ang": -1.9, "binding_energy_eV": {"r²SCAN": 21.47, "HSE06": 21.47, "PBEsol": 21.12}, "shifts": [{"from": "the substrate's own line", "eV": {"r²SCAN": 0.14, "HSE06": 0.16, "PBEsol": 0.15}, "initial-state_part_in_r²SCAN_eV": 0.12, "final-state_part_in_r²SCAN_eV": 0.02}], "in_r²SCAN": {"bader_charge_without_and_with_the_hole_e": [2.64, 2.78], "range_of_the_like_atoms'_initial-state_shifts_from_this_one_eV": [0.0, 0.11], "correction_for_the_hole's_images_already_included_eV": 1.91}}], "agreement_of_the_functionals": {"shifts_whose_sign_they_agree_on": 8, "shifts_whose_sign_they_disagree_on": 0, "other_shifts_within_0.1_eV_of_zero_in_one_or_more": 1, "their_mean_span": "0.09 eV, or 11% of the shifts' mean size"}, "clean_face's_top_atoms'_binding_energies_in_r²SCAN_eV": ["O bonded to H and Hf, 0.0 Å deep: 535.96", "Hf bonded to 7 O, 1.9 Å deep: 21.28", "Hf bonded to 7 O, 2.2 Å deep: 21.59", "O bonded to H and 2 Hf, 0.6 Å deep: 536.22", "O bonded to 3 Hf, 1.3 Å deep: 534.75", "O bonded to 3 Hf, 1.2 Å deep: 535.15", "Hf bonded to 6 O, 1.9 Å deep: 21.52", "O bonded to 4 Hf, 2.8 Å deep: 535.51", "O bonded to 3 Hf, 2.0 Å deep: 534.75", "O bonded to 3 Hf, 1.7 Å deep: 535.11", "O bonded to 3 Hf, 3.2 Å deep: 535.19"], "structure": {"about": "In Å, with z along the outward normal. The atoms with lines are numbered, and the rest of the species and the slab's nearest atoms follow.", "cell_ang": [[14.53, 0.0, 0.0], [-5.945, 12.018, 0.0], [0.0, 0.0, 26.0]], "atoms": ["O1 0.00 0.00 0.00", "C2 0.44 -0.45 1.17", "O3 -1.61 -2.04 0.01", "C4 1.40 1.83 1.45", "C5 -1.64 -3.57 1.89", "C6 -0.14 -1.54 1.76", "Hf7 0.21 0.43 -2.59", "C -2.03 -3.19 3.33", "C -2.85 -4.19 1.20", "C -0.49 -4.60 1.93", "C -1.14 -2.34 1.15", "C 1.59 0.33 1.75", "C 2.88 -0.16 1.07", "C 1.70 0.13 3.26", "H -1.18 -2.86 3.92", "H -2.46 -4.06 3.82", "H -2.78 -2.39 3.34", "H -2.63 -4.43 0.16", "H -3.69 -3.49 1.23", "H -3.14 -5.10 1.72", "H 0.40 -4.20 2.40", "H -0.24 -4.94 0.92", "H -0.82 -5.47 2.51", "H 0.23 -1.84 2.73", "H -0.80 -0.54 -0.27", "H 2.82 -0.04 -0.01", "H 3.72 0.44 1.43", "H 3.07 -1.21 1.31", "H 2.51 0.76 3.64", "H 0.78 0.40 3.78", "H 1.95 -0.90 3.52", "H 2.22 2.39 1.89", "H 0.46 2.20 1.89", "H 1.39 2.01 0.38", "O -1.67 -0.25 -1.93", "H -4.90 -3.10 -0.22", "O 0.16 0.20 -4.57", "O 2.24 -0.13 -2.42", "O 0.23 -1.71 -2.61", "O 0.87 2.41 -2.03", "O -1.34 1.87 -3.35", "H -0.63 2.87 -0.19", "Hf -1.67 -2.46 -2.26", "H 0.30 -3.65 -0.97", "O -0.51 -4.06 -1.36", "O -3.45 -3.65 -2.04", "H 2.40 -3.17 -0.24", "O 3.70 2.05 -1.33", "O -5.58 -2.62 -0.71", "O 1.70 -2.69 -0.69", "O -2.07 -6.14 -2.43", "H 4.53 2.44 -0.94", "O -1.29 3.35 -0.70", "Hf 4.09 0.62 -2.93", "Hf 2.21 -2.26 -2.64", "Hf -4.09 -5.60 -2.63", "O 5.62 -0.30 -1.85", "Hf -0.99 1.80 -5.44"]}, "run_times": ["the ground state of a slab in VASP, in PBEsol and then r²SCAN and then HSE06, with its answer to a field (201 atoms): 13,768 s on 16 vCPUs (AMD EPYC).", "a core hole of a slab in VASP, in PBEsol and then r²SCAN and then HSE06, 7 runs (201 atoms): 6,474 to 9,667 s each on 16 vCPUs (AMD EPYC, Intel Xeon)."]}